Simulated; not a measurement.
{"formula": "In2BP3O12", "space_group": "P6_3/m", "property": "relaxed structure and ground state", "method": {"name": "revPBE", "program": "dft", "in_general": "The crystal is relaxed with density functional theory in a plane-wave PAW code, using revPBE, a GGA functional, with spin. DFT starts from a learned potential's guess (PET-MAD or PET-OMat) where that lies near the starting structure, and from the starting structure too where the guess goes far. A few collinear magnetic orders are tried wherever a moment survives, and the relaxation keeps the starting symmetry unless such an order lowers it. All this is at 0 K, for perfectly ordered crystals, without zero-point energy, spin–orbit coupling, a Hubbard U or long-range dispersion forces."}, "values": {"volume_Å3_per_atom": 13.53, "density_g_per_cm3": 3.58, "formation_energy_eV_per_atom": -1.949, "band_gap_eV": 3.77, "least_direct_gap_eV": 3.77, "magnetic_order": "none"}, "structure": {"cell": {"a": 8.396, "c": 7.979}, "sites": [["In", "4f", "1/3", "2/3", 0.0433], ["B", "2a", 0, 0, 0.25], ["P", "6h", 0.3512, 0.0416, 0.25], ["O", "6h", 0.0545, 0.1843, 0.25], ["O", "6h", 0.1279, 0.5099, 0.25], ["O", "12i", 0.1512, 0.7295, 0.5877]], "relaxed_in": "revPBE", "starting_structure": "a measured one from the Crystallography Open Database", "before_relaxation": {"space_group": "P6_3/m", "cell": {"a": 8.17, "c": 7.737}, "sites": [["In", "4f", "1/3", "2/3", 0.0442], ["B", "2a", 0, 0, 0.25], ["P", "6h", 0.3506, 0.0417, 0.25], ["O", "6h", 0.0611, 0.188, 0.25], ["O", "6h", 0.1251, 0.5137, 0.25], ["O", "12i", 0.1539, 0.7338, 0.5866]]}}, "measured": ["Measured at an unlisted temperature: a = 8.170 Å and c = 7.737 Å (Zhang et al., Journal of Solid State Chemistry, 2010; COD 1563587). The relaxed volume is 8.9% larger. In the measured cell, the relaxed fractional coordinates put every atom within 0.05 Å of its measured place."], "notes_on_the_results": {"notes": ["Relaxed In₂BP₃O₁₂: space group P6_3/m, 36 atoms in the primitive cell, 13.53 Å³ per atom, 3.58 g/cm³", "Neighbours: In has 6 O (3 at 2.13 and 3 at 2.27 Å) [InO₆ octahedron, angles 73 to 98°]. B has 3 O at 1.38 Å. P has 4 O (2 at 1.53, 1 at 1.57 and 1 at 1.61 Å). O1 has 1 B at 1.38 Å and 1 P at 1.61 Å (B–O–P 138°). O2 has 1 P at 1.57 Å and 2 In at 2.27 Å. O3 has 1 P at 1.53 Å and 1 In at 2.13 Å (P–O–In 143°). The shortest In–In distance is 3.30 Å.", "Formation energy: −1.949 eV per atom, from tetragonal In (space group I4/mmm), α-rhombohedral B (space group R-3m), black P (space group Cmce; measured enthalpies usually start from red P or else from white P, which lies higher) and O₂ molecules.", "Magnetism: no moments survive from a start with parallel spins.", "Band gap (revPBE): 3.77 eV, direct, at Γ."]}, "run_times": {"this_calculation": ["The learned potential PET-MAD, first guess at the structure, which DFT may not use (36 atoms): 11 s on 4 vCPUs (AMD EPYC).", "revPBE single point (36 atoms, 3×3×3 k-mesh, spin-polarised): 12 s on 4 vCPUs (AMD EPYC).", "revPBE single point (36 atoms, 5×5×5 k-mesh): 9 s on 16 vCPUs (AMD EPYC).", "revPBE relaxation (36 atoms, 3×3×3 k-mesh, 8 steps): 12 s on 16 vCPUs (AMD EPYC).", "revPBE single point with band energies (36 atoms, 3×3×3 k-mesh, bands at 48 k-points): 20 s on 16 vCPUs (AMD EPYC).", "revPBE single point with band energies (36 atoms, 3×3×3 k-mesh, bands at 3 k-points): 6 s on 4 vCPUs (AMD EPYC).", "Together these used 13 vCPU-minutes."]}}